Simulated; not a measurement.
{"formula": "TiNiSn", "space_group": "F-43m", "property": "relaxed structure and ground state", "method": {"name": "AM05", "program": "VASP 6.6.1", "in_general": "The crystal is relaxed with density functional theory in VASP, a plane-wave PAW code, using AM05, a GGA functional, with spin. DFT starts from a learned potential's guess (PET-MAD or PET-OMat) where that lies near the starting structure, and from the starting structure too where the guess goes far. A few collinear magnetic orders are tried wherever a moment survives, and the relaxation keeps the starting symmetry unless such an order lowers it. All this is at 0 K, for perfectly ordered crystals, without zero-point energy, spin–orbit coupling, a Hubbard U or long-range dispersion forces. VASP gives the energies, forces and stresses, and our own optimiser moves the atoms and the cell, with the stress corrected for the finite cutoff."}, "values": {"volume_Å3_per_atom": 16.79, "density_g_per_cm3": 7.42, "formation_energy_eV_per_atom": -0.568, "band_gap_eV": 0.46, "least_direct_gap_eV": 1.22, "magnetic_order": "none"}, "structure": {"cell": {"a": 5.863}, "sites": [["Ti", "4a", 0, 0, 0], ["Ni", "4c", 0.25, 0.25, 0.25], ["Sn", "4b", 0.5, 0.5, 0.5]], "relaxed_in": "AM05", "starting_structure": "a calculated one from the Materials Project", "before_relaxation": {"space_group": "F-43m", "cell": {"a": 5.907}, "sites": [["Ti", "4a", 0, 0, 0], ["Ni", "4c", 0.25, 0.25, 0.25], ["Sn", "4b", 0.5, 0.5, 0.5]]}}, "notes_on_the_results": {"notes": ["Relaxed TiNiSn: space group F-43m, 3 atoms in the primitive cell, 16.79 Å³ per atom, 7.42 g/cm³", "Neighbours: Ti has 4 Ni at 2.54 Å and 6 Sn at 2.93 Å. Ni has 4 Sn at 2.54 Å and 4 Ti at 2.54 Å. Sn has 4 Ni at 2.54 Å and 6 Ti at 2.93 Å.", "Formation energy: −0.568 eV per atom, from ω-Ti (space group P6/mmm; AM05 puts this form 16 meV per atom lower than hcp Ti), ferromagnetic fcc Ni (space group Fm-3m) and grey Sn (space group Fd-3m).", "Magnetism: no moments survive from a start with parallel spins.", "Band gap (AM05): 0.46 eV, indirect, from Γ to X. The least direct gap is 1.22 eV, at X."]}, "run_times": {"this_calculation": ["VASP, AM05 single point, 3 runs (3 atoms): from 13 s (5×5×5 k-mesh, spin-polarised, light settings) to 16 s (7×7×7 k-mesh) on 16 vCPUs (Intel Xeon), summing to 42 s.", "The learned potential PET-OMat, finite-difference Hessian to precondition DFT's relaxation (3 atoms): 7 s on 4 vCPUs (Intel Xeon).", "VASP, AM05 relaxation (3 atoms, 6×6×6 k-mesh, 4 steps): 36 s on 16 vCPUs (Intel Xeon).", "VASP, AM05 single point with band energies (3 atoms, 7×7×7 k-mesh, bands at 133 k-points): 26 s on 16 vCPUs (Intel Xeon).", "Together these used 28 vCPU-minutes."]}}